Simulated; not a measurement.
{"formula": "Be2MnF6", "space_group": "C2/c", "property": "electric field gradients and quadrupole couplings", "method": {"name": "r²SCAN+U (U = 1.7 eV on Mn)", "program": "dft", "known_error": "In our tests on 74 crystals, none a known magnet or with a U, 83 quadrupole couplings lay typically 10% from the measured ones, but small ones can be far off, and in four salts with nearly degenerate d orbitals Fe's Mössbauer splittings were mostly 1.6 to 3 times too large."}, "notes": ["The gradients are for atoms at rest. Vzz is the tensor's principal value of largest size. A coupling is the size of eQVzz/h, for the isotope's tabulated quadrupole moment Q (Stone, IAEA, INDC(NDS)-0833, 2021). A site's number counts its element's sites in the structure's order.", "The gradients are those of the magnetic state, whose order, uneven filling of the orbitals or slight distortion can give a site a gradient or an asymmetry that the structure's symmetry forbids. Where it makes a site's atoms differ, the largest is given. An NQR line leaves out the hyperfine field of that order, which would split it.", "The remaining notes are on the crystal's structure and ground state.", "In our tests on five chlorides and bromides, the gap in r²SCAN with a U was up to 1.5 eV too narrow. We have tested no fluoride, whose gap may be several eV too narrow.", "r²SCAN+U can choose the wrong magnetic order, or give one to a crystal that really has none."], "caution": "Some of these results are doubtful; see the notes after them.", "structure": {"cell": {"a": 9.709, "b": 9.009, "c": 5.148, "beta": 108.54}, "sites": [["Be", "8f", 0.2021, 0.0791, 0.2297], ["Mn", "4e", 0, 0.3782, 0.25], ["F", "8f", 0.1263, 0.4338, 0.6612], ["F", "8f", 0.1474, 0.0072, 0.4554], ["F", "8f", 0.1535, 0.2404, 0.1927]], "relaxed_in": "r²SCAN+U (U = 1.7 eV on Mn)", "starting_structure": "a calculated one from the Alexandria database"}, "values": {"sites": {"Be": {"Vzz_1e21_V_per_m2": -0.17, "asymmetry": 0.99, "isotope": "9Be", "quadrupole_coupling_size_MHz": 0.217, "highest_NQR_line_MHz": 0.125}, "Mn": {"Vzz_1e21_V_per_m2": -2.01, "asymmetry": 0.82, "Vzz_axis": "along a", "isotope": "55Mn", "quadrupole_coupling_size_MHz": 16.0, "highest_NQR_line_MHz": 4.37}, "F1": {"Vzz_1e21_V_per_m2": -6.25, "asymmetry": 0.92}, "F2": {"Vzz_1e21_V_per_m2": 10.2, "asymmetry": 0.21}, "F3": {"Vzz_1e21_V_per_m2": 8.47, "asymmetry": 0.22}}}, "ground_state": {"method": "r²SCAN+U", "program": "dft", "energy_above_hull_meV_per_atom": 18, "magnetic_order": "ferromagnetic", "kind_of_order_is_decided_in_this_method": false}, "notes_on_the_results": {"notes": ["By Löwdin's projections, Mn's d orbitals hold 5.18 electrons, and dxy + dx²−y² − (dxz + dyz)/2 − dz² is −0.01, with z along the axis of Vzz. These counts move charge from anions to cations, so they compare only between sites with like neighbours, and to about 0.03 electron. A positive imbalance makes Vzz more positive, but uneven p orbitals, which aren't counted, often outweigh it.", "Where the asymmetry is near 1, Vzz's sign and axis say little.", "The remaining notes are on the crystal's structure and ground state.", "The magnetic order is undecided, since the lowest states are too close to rank with confidence.", "The gap depends on the order: in r²SCAN+U and on the same k-points, another state, with opposed spins and no net moment, has a gap that is 0.35 eV wider."]}, "run_times": {"this_property": ["r²SCAN+U single point with electric field gradients (18 atoms, 192 k-points, spin-polarised): 25 s on 16 vCPUs (Intel Xeon).", "r²SCAN+U single point (18 atoms, 192 k-points, spin-polarised): 42 s on 16 vCPUs (Intel Xeon).", "Together these used 18 vCPU-minutes."]}}